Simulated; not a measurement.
{"formula": "La2Pd5Cu2Ag", "space_group": "P4/mbm", "property": "relaxed structure and formation energy", "method": {"name": "r²SCAN", "program": "dft", "known_error": "On alloys and other crystals with few anions or none in our tests, it missed measured formation enthalpies by 0.05 eV per atom and volumes by 1.5% on average. Its competing phases and elements may have used any of our builds. Put on one zero, their energies agreed within 0.13 meV per atom in nine of ten, but about one magnetic run in fifty ended in another state."}, "notes": ["A learned potential took the relaxation's first steps, and DFT finished it. No distortion of lower symmetry was looked for, except any that an order of spins or orbitals brings, so the crystal may be unstable against one.", "The hull is built from a list of measured and predicted phases of these elements, in the same method. Most of those were relaxed by a learned potential and then loosely by DFT, which in a few left the potential's cell as it was.", "In our tests the cohesive energies of 22 transition metals missed by 0.4 eV per atom on average, and a compound carries its elements' errors in proportion.", "The states at the Fermi level are averaged over about 0.1 eV.", "A label such as Pd1 counts that element's sites, in the structure's order.", "The formation energy is relative to double hcp La, fcc Pd (ferromagnetic in r²SCAN, unlike the real metal; the moments lower that metal by about 10 meV per Pd atom), fcc Cu and fcc Ag.", "Our list of phases has no other structure of this formula, so none was compared."], "values": {"formation_energy_eV_per_atom": -0.566, "energy_above_hull_meV_per_atom": 41, "cohesive_energy_eV_per_atom": 4.47, "band_gap_eV": 0.0, "states_at_fermi_level_per_eV_per_atom": 0.31, "unenhanced_sommerfeld_coefficient_mJ_per_K2_per_mol_of_atoms": 0.74, "density_g_per_cm3": 9.69, "volume_Å3_per_atom": 17.91, "magnetic_order": "none", "dimensions_of_bonding": 3, "is_polar": false, "nearest_neighbours_Å": {"Pd–Cu": 2.53, "La–Cu": 2.72, "Pd–Ag": 2.87}, "neighbours": {"La": "3 Cu (1 at 2.72 and 2 at 2.89 Å), 10 Pd (4 at 3.13, 2 at 3.14 and 4 at 3.24 Å), 2 Ag at 3.48 Å and 2 La at 3.97 Å", "Pd1": "4 Cu at 2.53 Å, 4 Pd at 2.84 Å and 4 La at 3.14 Å", "Pd2": "2 Cu at 2.64 Å, 4 Pd (1 at 2.84, 2 at 2.93 and 1 at 3.04 Å), 2 Ag at 2.87 Å and 4 La (2 at 3.13 and 2 at 3.24 Å)", "Cu": "6 Pd (2 at 2.53 and 4 at 2.64 Å) and 3 La (1 at 2.72 and 2 at 2.89 Å)", "Ag": "8 Pd at 2.87 Å and 4 La at 3.48 Å"}, "shortest_distances_of_other_pairs_Å": {"Cu–Cu": 3.13, "Cu–Ag": 3.81, "Ag–Ag": 3.97}, "lowest_mixture_of_other_formulas": [{"formula": "La4Pd12Cu", "space_group": "Im-3m", "share_of_atoms": 0.517, "formation_energy_eV_per_atom": -0.788, "structure_is_by_analogy": true}, {"formula": "LaPd2Cu3", "space_group": "Cmmm", "share_of_atoms": 0.339, "formation_energy_eV_per_atom": -0.465, "structure_is_by_analogy": true}, {"formula": "Ag", "share_of_atoms": 0.078}, {"formula": "LaPdAg", "space_group": "Pnma", "share_of_atoms": 0.065, "formation_energy_eV_per_atom": -0.636, "structure_is_by_analogy": true}], "energy_above_that_mixture_meV_per_atom": 41}, "structure": {"cell": {"a": 9.499, "c": 3.969}, "sites": [["La", "4g", 0.1812, 0.6812, 0], ["Pd", "2c", 0, 0.5, 0.5], ["Pd", "8j", 0.0652, 0.2082, 0.5], ["Cu", "4g", 0.3834, 0.8834, 0], ["Ag", "2a", 0, 0, 0]], "relaxed_in": "r²SCAN", "before_relaxation": {"source": "a calculated one from the Alexandria database", "space_group": "P4/mbm", "cell": {"a": 9.566, "c": 4.023}, "sites": [["La", "4g", 0.1805, 0.6805, 0], ["Pd", "2c", 0, 0.5, 0.5], ["Pd", "8j", 0.0662, 0.2082, 0.5], ["Cu", "4g", 0.3832, 0.8832, 0], ["Ag", "2a", 0, 0, 0]]}}, "notes_on_the_results": {"notes": ["No lower state came from starting with parallel spins."]}, "run_times": {"relaxation_and_ground_state": ["The learned potential PET-MAD, first guess at the structure, which DFT may not use (20 atoms): 11 s on 4 vCPUs (AMD EPYC).", "r²SCAN single point, 4 runs (20 atoms): from 32 s (90 k-points, light settings) to 50 s (90 k-points, spin-polarised, light settings) on 4 vCPUs (Intel Xeon), summing to 2.6 min.", "r²SCAN single point (20 atoms, 252 k-points): 27 s on 16 vCPUs (Intel Xeon).", "r²SCAN relaxation, 2 runs (20 atoms, 4 steps): 18 s (108 k-points) and 48 s (252 k-points) on 16 vCPUs (Intel Xeon).", "r²SCAN single point with band energies (20 atoms, 126 k-points, bands at 90 k-points): 27 s on 16 vCPUs (Intel Xeon).", "Together these used 43 vCPU-minutes."]}}